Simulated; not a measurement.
{"formula": "ZrNI", "space_group": "R-3m", "property": "band gap", "method": {"name": "HSE06, without phonons or spin–orbit coupling, but for the values that name the coupling", "program": "dft", "known_error": "In our tests on 150 semiconductors to which it gave 1 to 4 eV, HSE06 missed the measured gap by 0.3 eV on average, and was up to about 1 eV too narrow in ionic ones."}, "notes": ["HSE06's band edges were sought on its k-mesh, at points where the ground state's bands lie at or near their edges, and where its own levels pointed to a narrower gap. So a place that symmetry doesn't fix is usually taken from those bands, and is only rough.", "The change that spin–orbit coupling makes to the gap is from HSE06 made self-consistent with it.", "In our tests on 16 gaps under 4 eV, HSE06 with the coupling was 0.2 eV narrower than measured on average, and it can be 1 eV narrower in an ionic crystal.", "Coordinates of k are in the reciprocal axes of the conventional cell.", "The remaining notes are on the crystal's structure and ground state.", "A real form can lie above another if it is made at high pressure or temperature. DFT can also misrank two forms, as r²SCAN puts rutile above anatase, and hcp Co above bcc."], "values": {"band_gap_eV": 1.48, "gap_type": "indirect", "valence_top_at": "zone-boundary point k = (0, 0, 1.5)", "conduction_bottom_at": "near k = (0.33, 0.33, 0)", "least_direct_gap_eV": 2.75, "least_direct_gap_at": "zone-boundary point k = (0, 0, 1.5)", "band_gap_with_spin_orbit_eV": 1.07, "least_direct_gap_with_spin_orbit_eV": 2.31}, "structure": {"cell": {"a": 3.724, "c": 31.555}, "sites": [["Zr", "6c", 0, 0, 0.207], ["N", "6c", 0, 0, 0.1392], ["I", "6c", 0, 0, 0.3899]], "relaxed_in": "r²SCAN+rVV10", "starting_structure": "a calculated one from the Materials Project"}, "ground_state": {"method": "r²SCAN+rVV10", "program": "dft", "energy_above_hull_meV_per_atom": 13, "band_gap_eV": 0.97, "band_gap_with_spin_orbit_eV": 0.6, "magnetic_order": "none"}, "notes_on_the_results": {"notes": ["The remaining notes are on the crystal's structure and ground state.", "The crystal lies 13 meV per atom above another structure of this formula, one from the Materials Project in space group Pmmn."]}, "run_times": {"this_property": ["HSE06 single point with band energies, 2 runs (6 atoms): 8 s (49 k-points, bands at 2 k-points) and 17 s (128 k-points, bands at 1 k-point) on 16 vCPUs (AMD EPYC).", "HSE06+SOC single point with band energies (6 atoms, 49 k-points, bands at 2 k-points): 52 s on 16 vCPUs (AMD EPYC).", "Together these used 21 vCPU-minutes."]}}